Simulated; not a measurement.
{"formula": "Ca2GaRuO6", "space_group": "P2_1/c", "property": "phonon spectrum", "method": {"name": "harmonic phonons by finite displacements in r²SCAN", "program": "The DFT code for the forces and phonopy 4.13 for the interpolation, with our own scripts for the force constants and sums", "known_error": "In our tests of r²SCAN on magnetic insulators, mostly with a U, the highest optical frequency at Γ, without any longitudinal shift, was typically 1% from the measured one and at worst 35% (17 crystals), and the entropy, which lacks the spins' part, up to 22% too low (4)."}, "notes": ["The force constants are from frozen waves at 8 distinct wavevectors, on a superlattice that is at least 10 Å across.", "Its magnetic state has less symmetry than its space group, as has any distortion that comes with it, which can split modes, and where it makes two kinds of one named point, the softer is listed.", "The LO–TO splitting is from Born charges and ε∞ found by perturbation theory with PBEsol+U, on the crystal as relaxed in PBEsol+U, with a U of 3.5 eV on Ru, so the longitudinal modes and the highest frequency are less sure than the rest.", "The sums over the modes are given whether or not the crystal survives to each temperature, and leave out anharmonicity, thermal expansion and the spins' part.", "An instability between the calculated wavevectors could be missed, as could a weak one to a uniform strain.", "The Debye temperature is that of a Debye spectrum with the same mean frequency, and can lie far from the usual one, which rests on the sound waves.", "The dispersion's lines are in the reciprocal axes of the conventional cell, and run from Γ up to the wave that doubles the primitive cell. A point with * is interpolated, which is least sure for the lowest branches, and can make a real mode imaginary. At ζ = 0 the longitudinal modes have their shift for that direction. The moments make some equivalent directions unlike. Each line is only one of those, and its indices don't say which.", "Wavevectors q are in the reciprocal axes of the conventional cell.", "The remaining notes are on the crystal's structure and ground state.", "r²SCAN can choose the wrong magnetic order, or give one to a crystal that really has none."], "caution": "The crystal's structure or ground state is in some doubt; see the notes after the results.", "values": {"has_imaginary_modes": false, "highest_frequency_cm-1": 761, "optical_frequencies_at_gamma_cm-1": [121, 142, 157, 160, 168, 172, 176, 176, 181, 194, 206, 207, 212, 214, 218, 230, 231, 238, 244, 246, 252, 260, 262, 279, 281, 298, 313, 318, 321, 323, 346, 353, 356, 373, 375, 376, 394, 405, 424, 435, 436, 444, 451, 455, 475, 520, 523, 531, 568, 573, 589, 594, 595, 606, 701, 728, 761], "frequencies_at_zone_boundary_cm-1": {"q = (0, 0, 1/2)": [85, 85, 93, 93, 155, 155, 158, 158, 175, 175, 193, 193, 195, 195, 202, 202, 219, 219, 226, 226, 245, 245, 251, 252, 274, 275, 278, 278, 293, 295, 319, 319, 344, 345, 355, 355, 376, 377, 393, 393, 425, 425, 439, 440, 456, 457, 464, 464, 523, 524, 562, 562, 571, 571, 595, 595, 718, 718, 752, 752], "q = (1/2, 1/2, 1/2)": [103, 103, 128, 128, 147, 148, 154, 155, 159, 160, 171, 171, 171, 172, 190, 191, 198, 198, 237, 238, 256, 256, 256, 259, 270, 271, 288, 288, 310, 311, 330, 331, 336, 338, 373, 374, 391, 391, 392, 392, 402, 402, 433, 434, 453, 454, 477, 478, 529, 532, 576, 577, 592, 594, 600, 601, 685, 691, 733, 734], "q = (1/2, 0, 0)": [103, 114, 120, 120, 125, 135, 149, 154, 162, 163, 166, 171, 213, 218, 219, 220, 227, 234, 236, 241, 242, 253, 258, 259, 262, 271, 278, 280, 281, 294, 330, 330, 341, 348, 361, 369, 372, 380, 385, 394, 403, 411, 420, 423, 444, 463, 482, 489, 491, 494, 508, 512, 583, 595, 601, 613, 733, 735, 754, 756], "q = (1/2, 0, 1/2)": [109, 110, 116, 116, 138, 138, 154, 154, 157, 157, 177, 178, 197, 197, 214, 214, 226, 226, 234, 234, 245, 246, 260, 260, 265, 266, 276, 277, 310, 311, 318, 318, 347, 348, 362, 363, 377, 378, 396, 397, 401, 401, 427, 427, 460, 460, 474, 474, 495, 496, 554, 555, 590, 590, 602, 603, 720, 720, 750, 750], "q = (0, 1/2, 1/2)": [110, 110, 117, 118, 128, 128, 142, 142, 164, 165, 168, 169, 219, 220, 220, 221, 239, 239, 242, 244, 248, 248, 256, 256, 270, 270, 286, 286, 289, 291, 331, 333, 333, 334, 362, 363, 390, 391, 391, 392, 416, 418, 422, 422, 451, 452, 474, 474, 488, 489, 500, 501, 599, 600, 607, 608, 730, 730, 756, 756], "q = (0, 1/2, 0)": [111, 111, 124, 124, 139, 139, 148, 148, 165, 165, 173, 173, 193, 194, 205, 205, 216, 216, 242, 242, 253, 253, 256, 257, 273, 273, 294, 294, 298, 298, 326, 326, 348, 349, 357, 357, 372, 374, 415, 416, 417, 417, 422, 423, 447, 448, 465, 465, 499, 499, 550, 550, 596, 597, 603, 603, 716, 716, 749, 750], "q = (1/2, 1/2, 0)": [125, 125, 127, 127, 138, 139, 144, 144, 158, 158, 162, 163, 173, 173, 185, 185, 232, 233, 239, 239, 249, 250, 254, 254, 277, 278, 294, 294, 312, 312, 333, 336, 349, 350, 362, 363, 375, 376, 395, 396, 411, 412, 429, 429, 455, 455, 469, 469, 512, 512, 580, 580, 583, 583, 596, 596, 716, 716, 732, 732]}, "dispersion_cm-1": {"(ζ, 0, 0)": {"ζ = 0": [0, 0, 0, 121, 143, 157, 161, 168, 172, 176, 176, 181, 200, 206, 207, 212, 214, 218, 230, 231, 240, 246, 252, 260, 262, 276, 281, 298, 304, 313, 318, 322, 328, 346, 353, 356, 375, 376, 380, 394, 423, 435, 436, 444, 451, 455, 475, 479, 520, 523, 531, 568, 573, 589, 595, 606, 701, 711, 728, 761], "ζ = 1/4*": [58, 74, 128, 131, 141, 146, 147, 152, 158, 163, 175, 185, 196, 197, 209, 213, 214, 230, 237, 238, 240, 246, 251, 263, 269, 274, 283, 291, 294, 302, 312, 333, 342, 348, 357, 358, 373, 377, 382, 389, 418, 418, 429, 435, 456, 470, 477, 485, 502, 503, 516, 561, 578, 588, 600, 606, 719, 729, 742, 760], "ζ = 1/2": [103, 114, 120, 120, 125, 135, 149, 154, 162, 163, 166, 171, 213, 218, 219, 220, 227, 234, 236, 241, 242, 253, 258, 259, 262, 271, 278, 280, 281, 294, 330, 330, 341, 348, 361, 369, 372, 380, 385, 394, 403, 411, 420, 423, 444, 463, 482, 489, 491, 494, 508, 512, 583, 595, 601, 613, 733, 735, 754, 756]}, "(0, ζ, 0)": {"ζ = 0": [0, 0, 0, 121, 142, 160, 161, 168, 172, 176, 176, 181, 194, 206, 207, 212, 214, 221, 231, 238, 242, 244, 246, 252, 260, 279, 281, 295, 302, 313, 318, 323, 328, 346, 353, 373, 375, 375, 394, 405, 415, 424, 436, 439, 444, 451, 475, 475, 520, 523, 531, 568, 589, 594, 595, 606, 700, 701, 728, 761], "ζ = 1/4*": [60, 68, 105, 133, 140, 146, 150, 160, 166, 181, 182, 184, 184, 189, 196, 206, 217, 222, 232, 234, 248, 250, 253, 258, 268, 284, 285, 296, 302, 305, 322, 334, 336, 341, 353, 360, 373, 378, 397, 407, 419, 424, 434, 439, 443, 445, 471, 472, 505, 510, 533, 563, 594, 599, 599, 603, 706, 711, 733, 760], "ζ = 1/2": [111, 111, 124, 124, 139, 139, 148, 148, 165, 165, 173, 173, 193, 194, 205, 205, 216, 216, 242, 242, 253, 253, 256, 257, 273, 273, 294, 294, 298, 298, 326, 326, 348, 349, 357, 357, 372, 374, 415, 416, 417, 417, 422, 423, 447, 448, 465, 465, 499, 499, 550, 550, 596, 597, 603, 603, 716, 716, 749, 750]}, "(0, 0, ζ)": {"ζ = 0": [0, 0, 0, 121, 143, 157, 161, 168, 172, 176, 176, 181, 200, 206, 207, 212, 214, 218, 230, 231, 239, 246, 252, 260, 262, 278, 281, 298, 306, 314, 318, 322, 325, 346, 353, 356, 375, 376, 383, 404, 419, 435, 436, 444, 451, 455, 464, 475, 520, 523, 531, 568, 573, 589, 594, 606, 701, 717, 728, 761], "ζ = 1/4*": [45, 49, 83, 112, 127, 156, 162, 166, 173, 182, 186, 194, 200, 203, 209, 210, 212, 212, 223, 228, 235, 244, 256, 260, 268, 275, 278, 294, 296, 303, 317, 320, 338, 347, 354, 355, 374, 380, 382, 401, 419, 432, 438, 446, 451, 455, 462, 472, 521, 526, 538, 569, 572, 586, 595, 597, 708, 719, 737, 759], "ζ = 1/2": [85, 85, 93, 93, 155, 155, 158, 158, 175, 175, 193, 193, 195, 195, 202, 202, 219, 219, 226, 226, 245, 245, 251, 252, 274, 275, 278, 278, 293, 295, 319, 319, 344, 345, 355, 355, 376, 377, 393, 393, 425, 425, 439, 440, 456, 457, 464, 464, 523, 524, 562, 562, 571, 571, 595, 595, 718, 718, 752, 752]}}, "density_of_states": {"bin_width_cm-1": 40, "percent_of_modes": [0, 1, 3, 10, 10, 10, 10, 8, 7, 8, 7, 7, 4, 2, 5, 2, 0, 2, 5, 0]}, "mean_frequency_cm-1": 345, "mean_frequency_by_element_cm-1": {"Ca": 215, "Ga": 221, "Ru": 270, "O": 421}, "debye_temperature_of_the_mean_frequency_K": 662, "widest_gap_cm-1": 72, "branch_groups": [{"branches": 56, "range_cm-1": [0, 613], "kinetic_energy_percent": {"O": 57, "Ca": 21, "Ga": 11, "Ru": 10}}, {"branches": 4, "range_cm-1": [685, 761], "kinetic_energy_percent": {"O": 95}}], "zero_point_energy_meV_per_atom": 64.2, "vibrational_free_energy_meV_per_atom": {"50 K": 64, "100 K": 63, "200 K": 55, "298 K": 40, "600 K": -45, "1000 K": -212}, "vibrational_entropy_J_per_K_mol_atoms": {"50 K": 0.7, "100 K": 3.7, "200 K": 11.6, "298 K": 18.7, "600 K": 33.9, "1000 K": 46.1}, "isochoric_heat_capacity_J_per_K_mol_atoms": {"50 K": 2.0, "100 K": 7.4, "200 K": 15.6, "298 K": 19.5, "600 K": 23.3, "1000 K": 24.3}, "isochoric_specific_heat_at_298_K_J_per_g_K": 0.562, "mean_on_site_force_constant_N_per_m": {"Ca": 127, "Ga": 234, "Ru": 565, "O": 193}, "rms_displacement_along_one_axis_at_298_K_Å": {"Ca": 0.08, "Ga": 0.062, "Ru": 0.052, "O": 0.078}, "rms_displacement_along_one_axis_at_0_K_Å": {"Ca": 0.048, "Ga": 0.036, "Ru": 0.029, "O": 0.055}, "rms_displacement_by_axis_at_298_K_Å": {"Ca": {"a": 0.08, "b": 0.078, "c": 0.081}, "Ga": {"a": 0.063, "b": 0.062, "c": 0.063}, "Ru": {"a": 0.052, "b": 0.051, "c": 0.052}, "O": {"a": 0.077, "b": 0.078, "c": 0.078}}}, "structure": {"cell": {"a": 5.35, "b": 5.465, "c": 9.299, "beta": 125.12}, "sites": [["Ca", "4e", 0.2605, 0.0502, 0.7491], ["Ga", "2a", 0, 0, 0], ["Ru", "2d", 0.5, 0, 0.5], ["O", "4e", 0.1662, 0.0219, 0.2511], ["O", "4e", 0.2498, 0.7047, 0.0436], ["O", "4e", 0.3425, 0.2083, 0.0447]], "relaxed_in": "r²SCAN", "starting_structure": "a calculated one from the Alexandria database"}, "ground_state": {"method": "r²SCAN", "program": "dft", "energy_above_hull_meV_per_atom": 0, "magnetic_order": "antiferromagnetic"}, "notes_on_the_results": {"notes": ["The optical frequencies at Γ are without the shift of the longitudinal modes, which takes none above the highest.", "The zone's boundary is listed only where a wave doubles the cell. The softest mode there has 30% of its kinetic energy on Ru, 25% on O, 23% on Ga and 22% on Ca, and moves the atoms mostly along a.", "The forces are those of its calculated antiferromagnetic order at 0 K.", "The remaining notes are on the crystal's structure and ground state.", "Without a U, the gap in r²SCAN of a compound with moments on an open d shell can be several times too narrow.", "The ground state leaves out spin–orbit coupling, which is strong on Ru, and can change or remove the moments, and with them the order and any gap."]}, "run_times": {"this_property": ["r²SCAN single point, 289 runs (spin-polarised): from 29 s (40 atoms, 4×4×4 k-mesh) to 2.2 min (80 atoms, 32 k-points) on 16 vCPUs (AMD EPYC), summing to 5.3 h.", "PBEsol+U single point, 2 runs (40 atoms, spin-polarised): 13 s (24 k-points) and 34 s (96 k-points) on 16 vCPUs (AMD EPYC).", "PBEsol+U relaxation (40 atoms, 24 k-points, spin-polarised, 5 steps): 20 s on 16 vCPUs (AMD EPYC).", "PBEsol+U single point with band energies, 2 runs (40 atoms, 96 k-points, spin-polarised): 51 s (bands at 15 k-points) and 87 s (bands at 68 k-points) on 16 vCPUs (AMD EPYC).", "PBEsol+U DFPT permittivity and Born charges with their ground state (40 atoms, 48 k-points, further k-points of its own for the field's response, spin-polarised): 5.2 min on 16 vCPUs (AMD EPYC).", "phonopy, phonon spectrum and thermal properties from given force constants (20 atoms): 13 s on 4 vCPUs (AMD EPYC).", "phonopy, phonon density of states from given force constants (20 atoms): 6 s on 4 vCPUs (AMD EPYC).", "phonopy, phonon dispersion from given force constants (20 atoms): 2 s on 4 vCPUs (AMD EPYC).", "Together these used 87 vCPU-hours."]}}